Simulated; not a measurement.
{"formula": "RbBiClF3", "space_group": "C2/m", "property": "refractive index and optical absorption", "method": {"name": "r²SCAN with spin–orbit coupling, by independent particles, with the shift that would give HSE06's gap without the coupling, and without excitons, local fields or phonons", "program": "dft", "known_error": "In our tests it missed 15 measured gaps of compounds of Tl, Pb or Bi by 0.4 eV on average, mostly too low, and eight refractive indices were 4% too high."}, "notes": ["Each transition is smeared by 0.1 eV, which limits how well an onset is placed.", "The remaining notes are on the crystal's structure and ground state.", "Without spin–orbit coupling, the gap in r²SCAN of a compound of Pb, Bi or Po can be far wider than the real one, as it is in PbTe and Bi₂Te₃.", "With spin–orbit coupling a gap in r²SCAN is usually too narrow, so it needn't be nearer the real one than the gap without."], "structure": {"cell": {"a": 14.648, "b": 4.313, "c": 9.204, "beta": 103.71}, "sites": [["Rb", "4i", 0.1153, 0, 0.4069], ["Bi", "4i", 0.3541, 0, 0.1923], ["Cl", "4i", 0.1534, 0, 0.0673], ["F", "4i", 0.1303, 0, 0.7266], ["F", "4i", 0.3083, 0, 0.393], ["F", "4i", 0.4957, 0, 0.3178]], "relaxed_in": "r²SCAN", "starting_structure": "a calculated one from the Alexandria database"}, "values": {"refractive_index_at_long_wavelengths": 1.68, "electronic_permittivity": 2.81, "refractive_index_at_589_nm": 1.71, "refractive_index_at_589_nm_by_polarisation": {"at 19° from c": 1.68, "along b": 1.7, "at 33° from a": 1.76}, "birefringence_at_long_wavelengths": 0.077, "birefringence_at_589_nm": 0.088, "abbe_number": 26, "onset_of_direct_absorption_at_1_per_μm_eV": 4.77, "onset_above_band_gap_eV": 0.07, "onset_of_direct_absorption_at_10_per_μm_eV": 4.8, "direct_absorption_at_589_nm_per_μm": 0, "efficiency_of_an_ideal_solar_cell_0.5_μm_thick_by_direct_absorption_percent": 0.0}, "ground_state": {"method": "r²SCAN", "program": "dft", "energy_above_hull_meV_per_atom": 37, "magnetic_order": "none"}, "notes_on_the_results": {"notes": ["Every transition is moved up by 0.71 eV, which without the coupling would make the least direct gap 5.58 eV, as in HSE06. The coupling narrows r²SCAN's least direct gap by 0.80 eV, to 4.06 eV, which the shift makes 4.77 eV. It narrows r²SCAN's band gap by 0.61 eV, and the same change turns the 5.31 eV in HSE06 into 4.70 eV.", "All polarisations reach 1 per μm together, at 4.77 eV.", "Up to 12 eV, the mean ε₂, smoothed by 0.1 eV, has peaks of 3.1 at 5.8 eV, 2.6 at 7.0 eV, 4.0 at 7.6 eV and 1.7 at 9.9 eV.", "Without the coupling, by the same functional and shift, absorption would reach 1 per μm at 5.66 eV, which is 0.35 eV above its band gap of 5.31 eV; the spread between polarisations would be 0.14 eV; the index at 589 nm would be 1.68; the Abbe number would be 33.0; a film's efficiency would be 0.0%.", "The remaining notes are on the crystal's structure and ground state.", "The crystal's relaxation began in space group P-1 with 12 atoms in the primitive cell, and ended within 0.03 Å of the higher symmetry of space group C2/m."]}, "run_times": {"this_property": ["r²SCAN single point (12 atoms, 36 k-points): 14 s on 4 vCPUs (Intel Xeon).", "r²SCAN single point (12 atoms, 162 k-points): 9 s on 16 vCPUs (Intel Xeon).", "HSE06 single point with band energies (12 atoms, 24 k-points, bands at 7 k-points): 24 s on 16 vCPUs (Intel Xeon).", "r²SCAN+SOC single point with band energies (12 atoms, 36 k-points, with a search for the band edges over many further k-points): 32 s on 16 vCPUs (Intel Xeon).", "r²SCAN+SOC single point with independent-particle optics (12 atoms, 84 k-points, 672-point k-mesh for the optics, 210 bands): 10 min on 16 vCPUs (Intel Xeon).", "r²SCAN single point with independent-particle optics (12 atoms, 84 k-points, 672-point k-mesh for the optics, 105 bands): 63 s on 16 vCPUs (Intel Xeon).", "r²SCAN single point with independent-particle optics (12 atoms, 80 k-points, 40-point k-mesh for the optics, 105 bands, k·p interpolation between the k-points): 1.9 min on 4 vCPUs (Intel Xeon).", "Together these used 3.4 vCPU-hours."]}}